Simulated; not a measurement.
{"formula": "Zr2Pd2CuAuIn2", "space_group": "P-4m2", "property": "optical response and colour of a metal", "method": {"name": "r²SCAN", "program": "dft", "known_error": "In our tests on 21 metals, its reflectance near 633 nm missed the measured one by 4 percentage points in the median, but by 19 to 28 in copper, TiN and AuAl₂, and in an earlier test by 38 in VN."}, "notes": ["The spectrum is that of independent particles, without local fields or spin–orbit coupling. The free electrons' damping isn't calculated, but taken as 0.1 eV. The transitions between bands are smeared by 0.1 eV, and their lifetimes, which would smooth peaks and dips, are left out.", "A reflectance is a flat surface's at normal incidence, and the colour is that of its mirror reflection in daylight. They and ε are means over polarisations. The film is free-standing and has that mean ε, and the sunlight is AM1.5G. The sphere is far smaller than the wavelength, and a value for a range is a mean over photon energy. The dip is the lowest clear local minimum from 390 to 750 nm, and its place is only rough.", "The lowest plasmon is taken as the first energy at which ε₁ rises through zero with an ε₂ under 2, or under 5 if that zero is sharp. The strongest peak of energy loss can lie far higher. Over 8 eV ε₁ often grazes zero, so the plasmon can be many eV wide, and another zero could have counted. Its energy hasn't been tested against measurement."], "values": {"unscreened_plasma_energy_of_free_electrons_eV": 4.22, "least_unscreened_plasma_energy_over_polarisations_eV": 4.06, "polarisation_of_plasmon_and_onset": "none, as they are those of the mean ε", "lowest_plasmon_eV": 12.88, "interband_onset_eV": null, "reflectance_percent": {"450 nm": 38, "550 nm": 38, "633 nm": 45, "650 nm": 48}, "permittivity_at_633_nm": {"ε1": -0.1, "ε2": 12}, "dip_in_reflectance": {"wavelength_nm": 540, "reflectance_percent": 37}, "interband_ε2": {"0.5 eV": 28, "0.75 eV": 27, "1 eV": 27, "1.25 eV": 25, "1.5 eV": 21, "2 eV": 11, "3 eV": 13, "5 eV": 13}, "plasmonic_quality_−ε1/ε2_at_633_nm": 0.01, "colour_CIELAB": {"L*": 69, "a*": 4, "b*": 1, "C*": 4}, "sunlight_absorbed_by_an_opaque_piece_percent": 48, "daylight_through_a_10_nm_film_percent": 38, "width_of_hyperbolic_range_eV": 0.0, "absorption_of_a_small_sphere_in_water_um2_per_um3": {"400 to 700 nm": 15, "700 to 1350 nm": 6.5}, "mean_interband_ε2_from_800_to_2500_nm": 25}, "structure": {"cell": {"a": 4.619, "c": 6.699}, "sites": [["Zr", "2g", 0, 0.5, 0.2445], ["Pd", "1a", 0, 0, 0], ["Pd", "1c", 0.5, 0.5, 0.5], ["Cu", "1b", 0.5, 0.5, 0], ["Au", "1d", 0, 0, 0.5], ["In", "2g", 0, 0.5, 0.761]], "relaxed_in": "r²SCAN", "starting_structure": "a calculated one from the Open Quantum Materials Database"}, "ground_state": {"method": "r²SCAN", "program": "dft", "energy_above_hull_meV_per_atom": 32, "magnetic_order": "none"}, "notes_on_the_results": {"notes": ["The free electrons' plasma energy is 4.22 eV (4.3 across c and 4.1 along c). The mean ε₁ first rises through zero at 1.96 eV, but with an ε₂ of 12 that is too damped to count as a plasmon. The lowest zero that is sharp, or has little loss, is the plasmon at 12.88 eV.", "Up to 8 eV, the mean ε₂ of the transitions between bands has local peaks of 16 at 3.5 eV and 15 at 4.8 eV. It is already over 1 at 0.3 eV, the lowest energy that is looked at, so no onset is given. A clear window, in which it stays under 1 just above the plasmon, is looked for only where the plasmon lies under 5 eV.", "At 633 nm, by axis, ε is 0.17 + 12i across c and −0.64 + 13i along c. Depending on the polarisation, it reflects 45% across c and 47% along c, a contrast of 3 points by the unrounded values.", "Between 0.5 and 5 eV, a small sphere of it in water absorbs with its most prominent peak at 2.04 eV, where its cross-section for each volume is 17 μm² per μm³ and ε is 0.68 + 12i for the polarisation that absorbs most. By 5 eV that cross-section has risen further, to 41. The sphere's plasmon needs ε₁ near −3.5 and a small ε₂."]}, "run_times": {"this_property": ["r²SCAN single point with independent-particle optics (8 atoms, 400 k-points, 100-point k-mesh for the optics, 127 bands, k·p interpolation between the k-points): 70 s on 4 vCPUs (AMD EPYC)."]}}